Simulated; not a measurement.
{"formula": "Ba5Nb2O10", "space_group": "Cmc2_1", "property": "refractive index and optical absorption", "method": {"name": "r²SCAN by independent particles, moved to HSE06's gap, without excitons, local fields, phonons or spin–orbit coupling", "program": "dft", "known_error": "In our tests on 54 crystals with direct gaps over 1.2 eV, it missed the refractive index measured below the gap by 3% on average, while Abbe numbers were about a quarter too high, and absorption near the edge was often only half the measured."}, "notes": ["The onsets share the error of HSE06's gap. In our tests on 35 oxides of early transition metals to which it gave over 4 eV, HSE06's gap was always wider than the measured one, mostly an edge of absorption, by 1.0 eV on average.", "The remaining notes are on the crystal's structure and ground state.", "In a wide-gap oxide of Ti, V, Nb, Ta, Mo or W, the gap in r²SCAN is typically 0 to 15% below the measured edge of absorption, by our tests."], "structure": {"cell": {"a": 6.045, "b": 10.602, "c": 18.196}, "sites": [["Ba", "4a", 0, -0.0048, 0], ["Ba", "4a", 0, 0.0039, 0.2698], ["Ba", "4a", 0, 0.3111, 0.6572], ["Ba", "4a", 0, 0.3244, 0.8837], ["Ba", "4a", 0, 0.3476, 0.1123], ["Nb", "4a", 0, 0.3408, 0.4664], ["Nb", "4a", 0, 0.3357, 0.3053], ["O", "4a", 0, 0.071, 0.6358], ["O", "4a", 0, 0.1931, 0.397], ["O", "4a", 0, 0.477, 0.2432], ["O", "4a", 0, 0.5127, 0.503], ["O", "8b", 0.2218, 0.4071, 0.3807], ["O", "8b", 0.2289, 0.2373, 0.2602], ["O", "8b", 0.2398, 0.2848, 0.5247]], "relaxed_in": "r²SCAN", "starting_structure": "a calculated one from the Materials Project"}, "values": {"refractive_index_at_long_wavelengths": 2.0, "electronic_permittivity": 4.02, "refractive_index_at_589_nm": 2.05, "refractive_index_at_589_nm_by_polarisation": {"along a": 2.03, "along b": 2.06, "along c": 2.06}, "birefringence_at_long_wavelengths": 0.021, "birefringence_at_589_nm": 0.023, "abbe_number": 31, "onset_of_direct_absorption_at_1_per_μm_eV": 4.35, "onset_above_band_gap_eV": 0.18, "onset_of_direct_absorption_at_10_per_μm_eV": 5.21, "direct_absorption_at_589_nm_per_μm": 0, "efficiency_of_an_ideal_solar_cell_0.5_μm_thick_by_direct_absorption_percent": 0.0}, "ground_state": {"method": "r²SCAN", "program": "dft", "energy_above_hull_meV_per_atom": 17, "magnetic_order": "none"}, "notes_on_the_results": {"notes": ["Every transition is moved up by 0.98 eV, which makes the least direct gap 4.22 eV, as in HSE06. The band gap in HSE06 is 4.17 eV, and without phonons nothing is absorbed between the two.", "The transition across r²SCAN's least direct gap, at Γ, is weak: its Kane energy 2|p|²/m is 0.05 eV, as a mean over polarisations (0.00 along a, 0.00 along b and 0.14 along c). That is summed over the 2 transitions within about 0.03 eV of the lowest. The first transition at that point whose mean Kane energy is 1 eV or more lies 1.33 eV higher.", "Some polarisation reaches 1 per μm at 4.32 eV, and at 4.58 eV all of them do, a spread of 0.26 eV. By axis, it is first reached at 4.48 eV along a, 4.32 eV along b and 4.58 eV along c.", "Up to 11 eV, the mean ε₂, smoothed, has peaks of 4.4 at 7.0 eV and 4.8 at 9.7 eV."]}, "run_times": {"this_property": ["HSE06 single point with band energies (34 atoms, 9 k-points, bands at 8 k-points): 60 s on 16 vCPUs (AMD EPYC).", "r²SCAN single point with independent-particle optics (34 atoms, 30 k-points, 187 empty bands): 14 min on 16 vCPUs (AMD EPYC).", "r²SCAN single point with independent-particle optics (34 atoms, 30 k-points, 1 k-point for the optics, 128 empty bands): 2.1 min on 4 vCPUs (AMD EPYC).", "Together these used 4.3 vCPU-hours."]}}